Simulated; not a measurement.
{"formula": "Cd5TeS4", "space_group": "P3m1", "property": "Bader charges", "method": {"name": "r²SCAN+rVV10, with Bader's analysis of the density", "program": "our DFT code", "known_error": "In our tests on over 100 crystals, our DFT code's and VASP's mean charges of an element differed by 0.01 e in the median, and by about 0.3 e at most, in perchlorates, where our DFT code's match a calculation with all the electrons."}, "notes": ["Sites are numbered by element in the order of the structure's list, and are given only where an element's atoms differ by 0.05 e or more.", "A Bader charge is not an oxidation state: in a salt it's usually smaller, and in an alloy it also counts how the atoms share the space.", "Our own script averages the atoms' charges, and gives any maximum of the density on a bond between two like atoms of a non-metal or metalloid to those atoms.", "The values leave out spin–orbit coupling.", "The remaining notes are on the crystal's structure and ground state.", "With spin–orbit coupling a gap in r²SCAN+rVV10 is usually too narrow, so it needn't be nearer the real one than the gap without."], "caution": "The crystal's structure or ground state is in some doubt; see the notes after the results.", "structure": {"cell": {"a": 4.233, "c": 34.508}, "sites": [["Cd", "1a", 0, 0, 0], ["Cd", "1a", 0, 0, 0.1915], ["Cd", "1a", 0, 0, 0.3827], ["Cd", "1a", 0, 0, 0.5739], ["Cd", "1a", 0, 0, 0.7868], ["Cd", "1b", "1/3", "2/3", 0.0959], ["Cd", "1b", "1/3", "2/3", 0.2871], ["Cd", "1b", "1/3", "2/3", 0.4783], ["Cd", "1b", "1/3", "2/3", 0.6689], ["Cd", "1b", "1/3", "2/3", 0.8821], ["Te", "1a", 0, 0, 0.7051], ["Te", "1a", 0, 0, 0.9183], ["S", "1a", 0, 0, 0.1178], ["S", "1a", 0, 0, 0.309], ["S", "1a", 0, 0, 0.5002], ["S", "1b", "1/3", "2/3", 0.0222], ["S", "1b", "1/3", "2/3", 0.2134], ["S", "1b", "1/3", "2/3", 0.4046], ["S", "1b", "1/3", "2/3", 0.5959], ["S", "1b", "1/3", "2/3", 0.809]], "relaxed_in": "r²SCAN+rVV10", "starting_structure": "a calculated one from the Materials Project"}, "values": {"mean_charges_e": {"Cd": 0.87, "Te": -0.61, "S": -0.94}, "charges_of_unlike_sites_e": {"Cd1": 0.88, "Cd2": 0.95, "Cd3": 0.95, "Cd4": 0.94, "Cd5": 0.88, "Cd6": 0.94, "Cd7": 0.95, "Cd8": 0.94, "Cd9": 0.65, "Cd10": 0.65}, "mean_basin_volumes_Å3": {"Cd": 21.3, "Te": 39.8, "S": 30.4}}, "ground_state": {"method": "r²SCAN+rVV10", "program": "our DFT code", "energy_above_hull_meV_per_atom": 31, "magnetic_order": "none"}, "notes_on_the_results": {"notes": ["The remaining notes are on the crystal's structure and ground state.", "Another structure of this formula, one from the Materials Project in space group I-4m2, lies 8 meV per atom below the crystal.", "In r²SCAN+rVV10, a gap as narrow as this crystal's is often half the real one, or less."]}, "run_times": {"this_property": ["Our DFT code, r²SCAN+rVV10 single point with Bader charges (20 atoms, 144 k-points): 28 s on 16 vCPUs (AMD EPYC)."]}}